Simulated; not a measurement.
{"molecule": "GaMe(NMe2)2", "what": "The cross section and rate for the ionisation of bis(dimethylamido)(methyl)gallium by electrons, with its polarisability, in the gas", "formula": "C5H15GaN2", "ligands": {"Me": "methyl", "NMe2": "dimethylamido"}, "about": "Each species is calculated as one molecule in vacuum, in its lowest form found. Molecules are chosen to fill series, and some have never been made.", "series": ["The ions of MMe(NMe2)2, in the gas", "The ions of Ga(NMe2)2X, in the gas", "The ions of GaMeX2, in the gas", "The ions of GaMe₃₋ₙ(NMe2)ₙ, in the gas", "The ions of GaMe(NMe2)ₙ, in the gas"], "method": {"structure": "The lowest form found of the neutral, a singlet, from starts that the learned potential OrbMol-v2 proposed. It was relaxed in ωB97X-D3(BJ), in PySCF.", "cross_section": "The binary-encounter-Bethe (BEB) model of Kim and Rudd (Phys. Rev. A 50, 3954), a formula with no fitted constant, on the binding and kinetic energies of Hartree–Fock orbitals from PySCF 2.15.1. Those are in def2-TZVP. The level with the largest share (100%) of the orbital that ωB97X-D3(BJ)'s ion lacks is moved to ωB97M-V's vertical ionisation energy, as is any that lies above that, and the others keep Hartree–Fock's energies, which are often too deep. The rates depend strongly on those levels, so they're rougher than the peak. It's the total over all the ions that a collision gives, but leaves out excitation followed by autoionisation. Orbitals of like energies are listed together. Atoms beyond Ne have that basis uncontracted, and SBKJC core potentials, after Huo and Kim (Chem. Phys. Lett. 319, 576). Ionisation from those cores is left out.", "on_G₀W₀'s_levels": "The same sum, on ωB97X-D3(BJ)'s orbitals in that basis, with their binding energies from PySCF's G₀W₀ (density-fitted, by analytic continuation), and with no level moved. Each estimates a band of the photoelectron spectrum, without spin–orbit coupling, though beyond about 20 eV a real band often breaks up into satellites. Levels that DFT puts deeper than 40 eV only keep DFT's energies, and are marked so. A level's make-up is Löwdin's, in the free atoms' orbitals.", "dipole_and_polarisability": "ωB97M-V without its VV10 term, in PySCF, with all electrons in x2c-TZVPPall and diffuse functions. The polarisability is the electronic part alone, from the dipole in small static fields."}, "checks_against_measurements": ["On 13 measured peak cross sections of main-group molecules (etchants, CO2 and halides of Si, Ga, Ge and Sn), BEB on Hartree–Fock's levels is off by a mean of 1.54 Å² (20.6%), and it misses the limits that were set beforehand (20% in values, 50% in their differences, and 85% of those with the right sign). Its mean signed error is -9.8%, and its largest is 3.71 Å². Its differences between related molecules are 38% off, and 10 of the 11 that are clearly not zero have the right sign. On those 13, BEB on G₀W₀'s levels is off by 22.7%, and misses the limits too. On 7 more (alcohols, oxides of nitrogen and C2H2), which are too few to judge, the two are off by 12.5% and 20.6%, or 16.1% and 19.5% with a rough value for SiMe4.", "The rates, and the cross sections away from the peak, aren't checked.", "On 240 measured photoelectron bands up to 20 eV, of 50 small closed-shell molecules with no metal (matched in order), G₀W₀ is off by a mean of 0.24 eV (1.6%) and at most 1.0 eV, which passes the limit of 3% that was set beforehand. On 58 measured first bands of closed shells, many with heavy atoms, G₀W₀ is off by a mean of 0.15 eV (1.3%) and at most 0.5 eV, which passes the limit of 3% that was set beforehand. Radicals' aren't checked.", "On 16 measured polarisabilities (of hydrides, halides, three metallocenes and OsO4), ωB97M-V is off by a mean of 0.31 Å³ (3.6%), which passes the limit of 6% that was set beforehand, as do its trends. It had no case like this one, so this counts as unchecked."], "vertical_ionisation_energy_eV": {"ωB97M-V": 7.63, "PBE0-D3(BJ)": 7.21, "r²SCAN-D4": 6.97, "B2GP-PLYP-D3(BJ)": 7.45}, "Hartree–Fock_orbitals_[binding_eV,kinetic_eV,electrons]": [[8.8, 44.6, 2, "moved to the ionisation energy"], [9.5, 39.0, 2], [11.2, 38.3, 2], [12.0, 46.3, 2], [13.4, 33.5, 2], [13.8, 32.9, 2], [14.1, 31.6, 2], [14.3, 27.4, 4], [14.7, 26.7, 4], [15.9, 35.0, 4], [16.5, 26.7, 4], [16.8, 29.0, 2], [17.8, 29.7, 2], [22.3, 42.7, 4], [24.9, 38.7, 2], [25.5, 37.0, 4], [30.7, 256.7, 4], [31.2, 348.0, 6], [32.3, 143.1, 2], [32.4, 126.7, 2], [122.3, 166.7, 6], [178.3, 88.5, 2], [305.7, 436.0, 10], [422.4, 601.9, 4]], "BEB_cross_section_Å²": {"8 eV": 0.0711, "10 eV": 0.554, "12 eV": 1.27, "15 eV": 2.91, "20 eV": 7.4, "30 eV": 14.2, "50 eV": 20.0, "70 eV": 21.3, "100 eV": 20.9, "200 eV": 16.8, "500 eV": 10.1, "1000 eV": 6.23}, "its_peak": {"eV": 76, "Å²": 21.4}, "BEB_rate_coefficient_for_Maxwellian_electrons_m³_per_s": {"kT = 2 eV": {"value": 7.5e-16, "with_the_methods'_highest_and_lowest_ionisation_energies": [7.5e-16, 1e-15]}, "kT = 3 eV": {"value": 4.8e-15, "with_the_methods'_highest_and_lowest_ionisation_energies": [4.8e-15, 5.8e-15]}, "kT = 5 eV": {"value": 2.8e-14, "with_the_methods'_highest_and_lowest_ionisation_energies": [2.8e-14, 3.1e-14]}, "kT = 10 eV": {"value": 1.4e-13, "with_the_methods'_highest_and_lowest_ionisation_energies": [1.4e-13, 1.5e-13]}}, "on_G₀W₀'s_levels": {"G₀W₀_levels_[binding_eV,kinetic_eV,electrons,make-up]": [[7.8, 47.1, 2, "76% N 2p"], [8.6, 39.7, 2, "63% N 2p"], [10.5, 41.9, 2, "55% C 2p"], [11.1, 50.2, 2, "45% N 2p, 22% C 2p"], [12.7, 34.0, 2, "54% C 2p, 35% H 1s"], [13.0, 33.6, 2, "52% C 2p, 33% H 1s"], [13.5, 29.2, 6, "54% C 2p, 34% H 1s"], [13.9, 27.9, 4, "58% C 2p, 37% H 1s"], [14.8, 36.7, 4, "49% C 2p, 29% N 2p"], [15.2, 27.2, 4, "52% C 2p, 26% H 1s"], [15.6, 29.8, 2, "48% C 2p, 23% H 1s"], [16.4, 31.3, 2, "38% C 2p, 29% N 2p"], [19.8, 48.6, 4, "30% H 1s, 22% C 2s"], [21.9, 54.2, 2, "47% C 2s, 36% H 1s"], [22.6, 40.2, 4, "48% C 2s, 32% H 1s"], [25.3, 336.9, 10, "95% Ga 3d"], [27.3, 58.6, 4, "42% N 2s, 24% C 2s"], [104.5, 165.6, 6, "100% Ga 3p", "DFT's"], [155.3, 87.9, 2, "99% Ga 3s", "DFT's"], [279.7, 435.5, 10, "99% C 1s", "DFT's"], [391.4, 601.4, 4, "100% N 1s", "DFT's"]], "BEB_cross_section_Å²": {"8 eV": 0.0306, "10 eV": 0.648, "12 eV": 1.55, "15 eV": 3.7, "20 eV": 8.94, "30 eV": 16.4, "50 eV": 22.6, "70 eV": 23.9, "100 eV": 23.3, "200 eV": 18.6, "500 eV": 11.2, "1000 eV": 6.87}, "its_peak": {"eV": 74, "Å²": 23.9}, "BEB_rate_coefficient_for_Maxwellian_electrons_m³_per_s": {"kT = 2 eV": 8.9e-16, "kT = 3 eV": 5.8e-15, "kT = 5 eV": 3.4e-14, "kT = 10 eV": 1.7e-13}, "agreement": "Its first level, at 7.82 eV, is 2% above ωB97M-V's vertical ionisation energy. Its peak is 12% above that on Hartree–Fock's levels, and its rate at kT = 3 eV is 21% above theirs."}, "in_ωB97M-V": {"dipole_moment_D": 0.22, "mean_polarisability_Å³": 16.7}, "atoms_in_ωB97X-D3(BJ)_Å": "Ga 0.000 0.000 0.000; C -0.899 -1.373 1.071; H -1.206 -0.970 2.048; H -1.789 -1.776 0.567; H -0.213 -2.214 1.261; C -1.783 -0.082 -2.244; N -0.502 0.348 -1.725; C 0.289 1.054 -2.708; H -2.412 0.775 -2.559; H -1.668 -0.742 -3.127; H -2.348 -0.643 -1.482; H -0.160 2.028 -2.995; H 1.305 1.247 -2.335; H 0.391 0.460 -3.638; C 1.952 2.173 0.239; N 1.388 0.938 0.737; C 2.026 0.479 1.953; H 3.000 2.052 -0.105; H 1.959 2.953 1.027; H 1.363 2.566 -0.601; H 1.549 -0.441 2.324; H 1.963 1.237 2.760; H 3.102 0.257 1.800", "run_times": ["ωB97X-D3(BJ) relaxations of a neutral species, with its vibrations, and its single points in four functionals and with spin–orbit coupling, and its ions at that structure, its Hartree–Fock orbitals and its dipole in small fields, in PySCF (23 atoms): 1,276 s on 8 vCPUs (AMD EPYC).", "ωB97X-D3(BJ) single points of a neutral and its cation, with the neutral's Hartree–Fock orbitals and G0W0 levels, in PySCF (23 atoms): 313 s on 8 vCPUs (AMD EPYC)."]}